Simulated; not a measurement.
{"material": "amorphous SiO₂/largely crystalline HfO₂ with an oxide layer of 75% Zr and 25% Pb", "family": "dipole layers between amorphous silica and largely crystalline hafnia", "design": {"dopant": "Zr", "codopant": "Pb", "share": 25}, "added_cations_1e14_per_cm2": {"Pb": 1.81, "Zr": 5.44}, "method": "Learned potentials made this structure. NEP89 quenched the two films, and PET-MAD relaxed them, and then, with every mass set to 25 u, melted the middle of the stack at 5000 K, held it at 3200 K for 4.5 ps, cooled it to 1400 K in 9 ps and then to 100 K, and relaxed it. r²SCAN at 500 eV (PAW, Γ point, dipole correction) then relaxed it for up to 12 steps, towards 0.12 eV/Å. Atoms tagged 0 stayed where the potentials put them, and those tagged 2 moved as one body. The undoped stacks' and crystalline oxides' values were calculated beforehand in the DFT code, with the same PAW files. A threshold shift is the vacuum step of a blank, which is the same stack with a layer of HfO₂, less this stack's.", "check_against_measurements": "This method missed its check: for six elements, differences between mean shifts were 0.32 V off, where 0.25 was allowed and predicting no change gives 0.44. That supports a large change's direction, and not its size. The other quantities are unchecked. No measured shift was compared for Pb. No measured shift was compared for Zr.", "limits": "There is no silicon channel, gate metal or fixed charge, and the layer was put at the interface by hand. The potentials have no explicit long-range electrostatics. PET-MAD's energies favour large dipoles more than r²SCAN's do, so it probably exaggerates differences between layers. The slab's free faces can set its gap. The melt's height is fixed by an assumed volume for each oxide, which the added thickness mostly repeats.", "note": "This is one small glass. Its step scatters from glass to glass by 0.6 to 1.2 V, depending on the layer, so only the mean of many is a prediction. A state's shares are as the DFT code divides it among the atoms, and another division would give other shares.", "zero_of_the_shifts": "The blank only adds HfO₂ to HfO₂, which should shift nothing, yet its vacuum step lies 0.26 ± 0.05 V from that of the stack with no layer, for an unknown cause. So the zero of these shifts is unsure by about that much, and those from the blank were mostly more negative than the measured ones. This layer's mean shift is negative from the blank and positive from the stack with no layer, so the calculation doesn't show which way it moves a threshold.", "threshold_shift_of_all_cells_V": {"mean": -0.246, "standard_error": 0.059, "cells": 128, "mean_from_the_stack_with_no_layer": 0.019}, "r2SCAN": {"vacuum_step_hafnia_less_silica_eV": -1.389, "slab_gap_eV": 4.072, "highest_filled_state_shares": {"O": 0.86, "Si": 0.0, "Hf": 0.03, "Zr": 0.02, "Pb": 0.09}, "lowest_empty_state_shares": {"O": 0.41, "Si": 0.03, "Hf": 0.02, "Zr": 0.06, "Pb": 0.48}, "threshold_shift_V": 0.373, "largest_force_left_eV_per_angstrom": 0.098, "dopants": {"Pb": {"effective_coordination_number": 2.73, "oxygen_bond_angstrom": 2.288, "share_of_its_oxygens_on_Si": 0.33, "share_of_its_oxygens_on_Hf": 0.5}, "Zr": {"effective_coordination_number": 5.0, "oxygen_bond_angstrom": 2.047, "share_of_its_oxygens_on_Si": 0.24, "share_of_its_oxygens_on_Hf": 0.68}}, "Si_O_Si_bridges": 43, "oxygens_on_one_Si": 9, "O_O_bonds": 0}, "structure_from_the_learned_potentials": {"cell_angstrom": [10.5, 10.5, 29.0], "elements": "O Si O O O Si Si Si Si O O Si O O O O Si O O O O O O Si O Si O O O O O Si O O O O Si O O Si O O Si O Si Si O O O Si Si Si Si O Si Si O Si O O O Si Si O O O O O O O O O O Hf O O O Hf Hf Hf O O O Hf O O O O Hf Hf Hf Hf O Hf Hf O O O O O Hf Hf O O O Hf Hf Hf O O O O O O O Hf O O O O O O O Hf O O Hf Hf Hf O O Hf O O O O Hf O O O O O O Hf O O Zr O O O Zr O O Pb Zr O O O O Zr O Pb O Zr Zr O", "tags": "1001110111111100000110001101011101111010101110000101000111010000011100012222111221212111111121221122212122212222111211122112121221112211221122121111111111111111111111", "positions_angstrom": [[6.989, 9.499, 11.516], [4.524, 10.298, 5.714], [1.972, 4.996, 6.26], [3.151, 10.44, 9.663], [4.334, 4.93, 10.848], [1.345, 2.645, 11.346], [3.104, 3.962, 6.83], [0.728, 6.549, 9.902], [5.472, 8.973, 11.125], [1.86, 9.692, 11.989], [8.581, 5.707, 12.741], [1.487, 8.807, 15.042], [10.43, 2.054, 10.707], [7.776, 2.55, 9.829], [4.598, 0.019, 7.352], [3.506, 0.895, 5.05], [0.924, 6.164, 6.725], [7.426, 4.479, 6.107], [9.435, 8.549, 8.424], [1.145, 3.484, 12.705], [0.589, 7.833, 10.88], [1.912, 10.171, 6.655], [0.801, 6.593, 8.294], [9.848, 1.529, 6.058], [3.666, 6.078, 13.271], [8.599, 5.977, 11.131], [3.828, 8.836, 5.489], [9.595, 9.492, 11.986], [4.62, 3.964, 6.163], [8.367, 2.069, 16.577], [2.043, 3.503, 10.184], [8.489, 9.12, 10.849], [3.237, 8.404, 8.008], [2.528, 1.553, 11.676], [7.16, 4.543, 14.884], [6.023, 5.321, 12.769], [3.002, 0.071, 11.279], [7.57, 10.186, 7.307], [8.306, 1.604, 12.201], [2.565, 8.672, 6.534], [0.602, 8.275, 13.738], [9.697, 3.078, 6.464], [8.834, 1.697, 10.728], [4.474, 10.068, 11.822], [7.262, 5.671, 13.735], [2.15, 1.126, 5.933], [9.974, 0.565, 7.371], [9.91, 5.659, 6.341], [6.497, 2.114, 6.694], [3.028, 4.742, 9.878], [7.138, 0.727, 6.123], [0.563, 8.779, 12.175], [8.919, 4.444, 6.812], [8.658, 4.427, 8.431], [4.135, 9.626, 8.636], [7.388, 4.05, 9.302], [5.386, 9.098, 9.51], [4.729, 5.963, 12.063], [6.092, 4.233, 8.309], [3.04, 8.594, 14.662], [2.488, 2.455, 6.829], [8.942, 10.105, 8.189], [6.124, 3.7, 6.766], [1.508, 7.546, 6.051], [8.492, 1.073, 5.278], [7.381, 5.104, 10.509], [8.68, 0.123, 9.871], [10.031, 5.589, 10.482], [3.309, 4.565, 8.295], [6.03, 0.002, 5.178], [0.724, 1.404, 5.201], [2.212, 6.062, 10.291], [3.548, 2.689, 22.132], [5.298, 3.806, 22.413], [0.051, 5.216, 21.931], [5.291, 5.176, 23.882], [3.142, 7.004, 18.941], [6.992, 0.172, 19.839], [7.224, 5.214, 19.8], [7.05, 1.222, 23.522], [7.048, 10.466, 21.941], [8.654, 1.268, 19.768], [1.797, 10.426, 23.894], [5.294, 2.686, 18.599], [7.045, 7.94, 22.124], [7.165, 8.092, 18.076], [1.9, 9.322, 20.215], [8.433, 9.995, 15.39], [1.781, 8.403, 18.416], [3.589, 0.196, 19.836], [10.375, 5.075, 19.773], [1.913, 2.702, 18.112], [3.536, 5.216, 21.931], [10.438, 0.466, 19.744], [8.801, 3.804, 22.416], [8.794, 5.179, 23.883], [10.437, 9.428, 18.373], [5.352, 4.044, 20.327], [8.803, 10.427, 23.893], [5.298, 10.427, 23.896], [5.295, 9.057, 22.423], [3.7, 5.285, 19.833], [3.545, 10.465, 21.939], [5.24, 9.255, 20.095], [0.05, 2.689, 22.134], [3.541, 6.468, 23.517], [1.798, 3.807, 22.42], [9.867, 0.773, 16.171], [0.05, 10.467, 21.935], [0.044, 7.941, 22.126], [5.302, 2.369, 23.942], [1.79, 7.62, 23.946], [8.827, 3.938, 20.334], [5.556, 6.391, 19.465], [3.651, 3.942, 18.364], [3.549, 1.22, 23.522], [6.258, 0.681, 18.042], [8.768, 6.535, 20.24], [0.441, 6.862, 18.766], [1.801, 2.369, 23.95], [5.296, 7.617, 23.944], [3.544, 9.426, 17.992], [8.869, 5.353, 18.016], [7.043, 6.47, 23.512], [0.742, 4.372, 17.974], [7.041, 5.215, 21.927], [5.052, 7.893, 18.179], [8.796, 9.057, 22.419], [0.05, 1.218, 23.523], [4.575, 0.932, 14.684], [1.797, 4.343, 20.281], [9.037, 7.872, 18.796], [7.052, 2.69, 22.129], [8.791, 7.619, 23.943], [9.279, 7.524, 16.648], [0.264, 1.488, 17.889], [1.794, 9.057, 22.42], [3.543, 7.94, 22.132], [5.425, 2.521, 16.544], [5.263, 1.382, 20.226], [1.795, 5.177, 23.893], [8.799, 2.37, 23.949], [8.648, 9.277, 20.234], [0.044, 6.471, 23.516], [1.816, 1.435, 19.873], [1.49, 7.687, 16.345], [3.304, 6.663, 15.147], [1.022, 10.158, 15.688], [9.768, 4.552, 15.548], [10.246, 1.889, 14.656], [0.162, 5.935, 16.71], [3.63, 1.396, 18.088], [1.739, 5.364, 15.382], [4.252, 3.102, 14.822], [0.831, 3.504, 14.669], [2.144, 2.711, 16.041], [7.153, 7.143, 14.42], [5.125, 7.468, 11.545], [5.672, 9.105, 16.353], [4.786, 0.406, 16.561], [6.787, 3.984, 18.248], [7.058, 0.558, 13.604], [4.598, 6.67, 16.617], [7.994, 3.912, 16.594], [7.538, 8.334, 15.946], [8.272, 7.529, 10.776]]}, "structure_after_r2SCAN": {"cell_angstrom": [10.5, 10.5, 29.0], "elements": "O Si O O O Si Si Si Si O O Si O O O O Si O O O O O O Si O Si O O O O O Si O O O O Si O O Si O O Si O Si Si O O O Si Si Si Si O Si Si O Si O O O Si Si O O O O O O O O O O Hf O O O Hf Hf Hf O O O Hf O O O O Hf Hf Hf Hf O Hf Hf O O O O O Hf Hf O O O Hf Hf Hf O O O O O O O Hf O O O O O O O Hf O O Hf Hf Hf O O Hf O O O O Hf O O O O O O Hf O O Zr O O O Zr O O Pb Zr O O O O Zr O Pb O Zr Zr O", "tags": "1001110111111100000110001101011101111010101110000101000111010000011100012222111221212111111121221122212122212222111211122112121221112211221122121111111111111111111111", "positions_angstrom": [[7.168, 9.234, 11.2], [4.524, 10.298, 5.714], [1.972, 4.996, 6.26], [3.237, 10.457, 9.692], [4.438, 4.703, 10.772], [1.44, 2.427, 11.294], [3.104, 3.962, 6.83], [0.788, 6.29, 9.886], [5.616, 8.77, 10.952], [2.028, 9.395, 11.886], [8.655, 5.52, 12.71], [1.55, 8.632, 14.885], [10.5, 1.9, 10.665], [7.85, 2.429, 9.699], [4.598, 0.019, 7.352], [3.506, 0.895, 5.05], [0.924, 6.164, 6.725], [7.426, 4.479, 6.107], [9.435, 8.549, 8.424], [1.237, 3.4, 12.554], [0.676, 7.585, 10.812], [1.912, 10.171, 6.655], [0.801, 6.593, 8.294], [9.848, 1.529, 6.058], [3.688, 5.963, 13.063], [8.702, 5.738, 11.096], [3.828, 8.836, 5.489], [9.731, 9.332, 11.689], [4.62, 3.964, 6.163], [8.385, 1.803, 16.255], [2.255, 3.144, 10.1], [8.698, 8.848, 10.488], [3.237, 8.404, 8.008], [2.554, 1.32, 11.812], [7.155, 4.488, 14.836], [6.055, 5.127, 12.692], [3.137, -0.103, 11.318], [7.57, 10.186, 7.307], [8.3, 1.522, 12.108], [2.565, 8.672, 6.534], [0.616, 8.136, 13.611], [9.697, 3.078, 6.464], [8.888, 1.59, 10.654], [4.642, 9.85, 11.744], [7.29, 5.54, 13.629], [2.15, 1.126, 5.933], [9.974, 0.565, 7.371], [9.91, 5.659, 6.341], [6.497, 2.114, 6.694], [3.102, 4.495, 9.877], [7.138, 0.727, 6.123], [0.65, 8.601, 12.04], [8.919, 4.444, 6.812], [8.658, 4.427, 8.431], [4.135, 9.626, 8.636], [7.402, 3.94, 9.271], [5.409, 8.98, 9.367], [4.815, 5.796, 11.93], [6.092, 4.233, 8.309], [3.104, 8.404, 14.519], [2.488, 2.455, 6.829], [8.942, 10.105, 8.189], [6.124, 3.7, 6.766], [1.508, 7.546, 6.051], [8.492, 1.073, 5.278], [7.435, 4.886, 10.552], [8.753, 0.082, 9.78], [10.129, 5.287, 10.464], [3.309, 4.565, 8.295], [6.03, 0.002, 5.178], [0.724, 1.404, 5.201], [2.22, 5.746, 10.326], [3.547, 2.402, 21.866], [5.298, 3.519, 22.148], [0.051, 4.929, 21.666], [5.291, 4.89, 23.617], [3.153, 6.758, 18.729], [6.985, -0.139, 19.559], [7.227, 4.929, 19.554], [7.05, 0.936, 23.257], [7.048, 10.179, 21.675], [8.623, 0.977, 19.474], [1.796, 10.139, 23.629], [5.3, 2.401, 18.343], [7.045, 7.653, 21.858], [7.175, 7.957, 17.883], [1.887, 9.051, 19.971], [8.512, 9.763, 15.162], [1.788, 8.143, 18.183], [3.576, -0.06, 19.591], [10.37, 4.813, 19.512], [1.922, 2.477, 17.935], [3.536, 4.93, 21.666], [10.422, 0.194, 19.499], [8.801, 3.517, 22.151], [8.794, 4.892, 23.618], [10.435, 9.179, 18.11], [5.35, 3.768, 20.068], [8.803, 10.14, 23.627], [5.298, 10.14, 23.631], [5.295, 8.77, 22.158], [3.725, 5.021, 19.568], [3.544, 10.178, 21.674], [5.224, 8.956, 19.852], [0.05, 2.402, 21.868], [3.541, 6.181, 23.251], [1.798, 3.52, 22.154], [9.918, 0.548, 15.946], [0.049, 10.18, 21.67], [0.044, 7.654, 21.861], [5.301, 2.082, 23.677], [1.79, 7.333, 23.681], [8.841, 3.661, 20.07], [5.581, 6.105, 19.162], [3.676, 3.699, 18.099], [3.549, 0.933, 23.257], [6.221, 0.405, 17.782], [8.76, 6.269, 19.997], [0.447, 6.606, 18.528], [1.8, 2.082, 23.684], [5.296, 7.33, 23.679], [3.534, 9.176, 17.755], [8.866, 5.122, 17.795], [7.043, 6.183, 23.247], [0.718, 4.123, 17.712], [7.04, 4.928, 21.662], [5.065, 7.672, 17.965], [8.796, 8.77, 22.154], [0.05, 0.931, 23.258], [4.59, 0.693, 14.411], [1.807, 4.027, 19.987], [9.046, 7.612, 18.565], [7.052, 2.403, 21.864], [8.791, 7.332, 23.678], [9.26, 7.265, 16.419], [0.26, 1.277, 17.688], [1.794, 8.77, 22.154], [3.543, 7.653, 21.867], [5.416, 2.242, 16.296], [5.274, 1.092, 19.979], [1.794, 4.89, 23.628], [8.799, 2.083, 23.684], [8.687, 9.012, 20.004], [0.044, 6.184, 23.251], [1.821, 1.16, 19.661], [1.5, 7.469, 16.131], [3.322, 6.448, 14.953], [1.15, 9.981, 15.575], [9.796, 4.29, 15.332], [10.361, 1.618, 14.416], [0.162, 5.709, 16.465], [3.607, 1.145, 17.864], [1.756, 5.153, 15.188], [4.267, 2.862, 14.575], [0.887, 3.274, 14.501], [2.2, 2.485, 15.854], [7.139, 7.062, 14.168], [5.26, 7.256, 11.344], [5.663, 8.878, 16.113], [4.729, 0.152, 16.293], [6.843, 3.64, 18.042], [7.096, 0.229, 13.339], [4.622, 6.438, 16.403], [8.048, 3.658, 16.399], [7.55, 8.161, 15.743], [8.46, 7.254, 10.619]]}, "run_times": ["melt and quench of 2 cells with the learned potential PET-MAD, 64 runs (166 atoms): 2,293 to 5,320 s each on 4 vCPUs (AMD EPYC, Intel Xeon).", "r²SCAN relaxation, 128 runs (166 atoms): 128 to 1,080 s each on 16 vCPUs (AMD EPYC, Intel Xeon).", "HSE06 single point, 4 runs (166 atoms): 468 to 737 s each on 16 vCPUs (AMD EPYC, Intel Xeon)."]}